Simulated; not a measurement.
{"formula": "SrAl2GeO6", "space_group": "C2/c", "property": "band gap", "method": {"name": "HSE06, without phonons or spin–orbit coupling, but for the values that name the coupling", "program": "dft"}, "notes": ["Coordinates of k are in the reciprocal axes of the conventional cell."], "values": {"band_gap_eV": 5.61, "gap_type": "indirect", "valence_top_at": "zone-boundary point k = (0, 1, 0)", "conduction_bottom_at": "Γ", "least_direct_gap_eV": 5.95, "least_direct_gap_at": "Γ", "band_gap_with_spin_orbit_eV": 5.61}, "structure": {"cell": {"a": 9.625, "b": 10.931, "c": 5.618, "beta": 110.07}, "sites": [["Sr", "4e", 0, 0.1542, 0.25], ["Al", "8f", 0.2362, 0.08, 0.8419], ["Ge", "4e", 0, 0.6947, 0.25], ["O", "8f", 0.0779, 0.3739, 0.0439], ["O", "8f", 0.1354, 0.2117, 0.698], ["O", "8f", 0.179, 0.0229, 0.0849]], "relaxed_in": "r²SCAN", "starting_structure": "a calculated one from the Alexandria database"}, "ground_state": {"method": "r²SCAN", "program": "dft", "energy_above_hull_meV_per_atom": 60, "band_gap_eV": 4.49, "magnetic_order": "none"}, "notes_on_the_results": {"notes": ["Spin–orbit coupling doesn't change the gap in r²SCAN on this structure, and so is taken not to change HSE06's."], "on_the_method": {"known_error": "In our tests on crystals other than halides to which it gave 4 to 6 eV, HSE06 missed 14 measured band gaps by 0.4 eV on average, nearly always too narrow, and 28 edges of absorption by as much, either way."}}, "run_times": {"this_property": ["HSE06 single point with band energies (20 atoms, 24 k-points, bands at 3 k-points): 22 s on 16 vCPUs (AMD EPYC).", "r²SCAN+SOC single point with band energies (20 atoms, 36 k-points, with a search for the band edges over many further k-points): 16 s on 16 vCPUs (AMD EPYC).", "Together these used 10 vCPU-minutes.", "Of these, the runs added for a study of the band edges with spin–orbit coupling (methods run: r²SCAN+SOC) used 4.3 vCPU-minutes.", "A calculation may also rest on runs that weren't added for it."]}}